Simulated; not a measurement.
{"formula": "CsLa(SeO3)2", "space_group": "C2/c", "property": "electric field gradients and quadrupole couplings", "method": {"name": "r²SCAN", "program": "dft", "known_error": "In our tests on 74 crystals, 83 quadrupole couplings of various elements lay typically 10% from the measured ones, and within 25% four times in five, though small ones can be far off."}, "notes": ["The gradients are for atoms at rest. Vzz is the tensor's principal value of largest size. A coupling is the size of eQVzz/h, for the isotope's tabulated quadrupole moment Q (Stone, IAEA, INDC(NDS)-0833, 2021). A site's number counts its element's sites in the structure's order.", "The remaining notes are on the crystal's structure and ground state.", "The gap in r²SCAN is typically 20 to 30% too narrow, by our tests."], "caution": "Some of these results are doubtful; see the notes after them.", "values": {"sites": {"Cs": {"Vzz_1e21_V_per_m2": -8.94, "asymmetry": 0.25, "isotope": "133Cs", "quadrupole_coupling_size_MHz": 0.741, "highest_NQR_line_MHz": 0.158}, "La": {"Vzz_1e21_V_per_m2": -8.56, "asymmetry": 0.87, "Vzz_axis": "at 26° to its shortest bond (to O)", "isotope": "139La", "quadrupole_coupling_size_MHz": 42.6, "highest_NQR_line_MHz": 8.39}, "Se": {"Vzz_1e21_V_per_m2": -34.9, "asymmetry": 0.18}, "O1": {"Vzz_1e21_V_per_m2": 13.1, "asymmetry": 0.07, "isotope": "17O", "quadrupole_coupling_size_MHz": 8.12, "highest_NQR_line_MHz": 2.43}, "O2": {"Vzz_1e21_V_per_m2": 13.4, "asymmetry": 0.19, "isotope": "17O", "quadrupole_coupling_size_MHz": 8.31, "highest_NQR_line_MHz": 2.48}, "O3": {"Vzz_1e21_V_per_m2": 13.7, "asymmetry": 0.13, "isotope": "17O", "quadrupole_coupling_size_MHz": 8.45, "highest_NQR_line_MHz": 2.53}}}, "structure": {"cell": {"a": 9.014, "b": 10.922, "c": 8.014, "beta": 109.08}, "sites": [["Cs", "4e", 0, 0.1625, 0.25], ["La", "4e", 0, 0.5607, 0.25], ["Se", "8f", 0.2067, 0.1191, 0.8025], ["O", "8f", 0.0967, 0.3909, 0.0694], ["O", "8f", 0.1788, 0.2681, 0.7444], ["O", "8f", 0.2282, 0.047, 0.6248]], "relaxed_in": "r²SCAN", "starting_structure": "a calculated one from the Alexandria database"}, "ground_state": {"method": "r²SCAN", "program": "dft", "energy_above_hull_meV_per_atom": 0, "magnetic_order": "none"}, "notes_on_the_results": {"notes": ["Where the asymmetry is near 1, Vzz's sign and axis say little."]}, "run_times": {"this_property": ["r²SCAN single point with electric field gradients (20 atoms, 120 k-points): 6 s on 16 vCPUs (AMD EPYC)."]}}